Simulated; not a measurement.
{"formula": "Sr2Ag2BiAs", "space_group": "P-6m2", "property": "orbital make-up of the electronic states", "method": {"name": "r²SCAN+rVV10, with Löwdin's projections of the states", "program": "our DFT code", "known_error": "In our tests on 61 crystals, our DFT code and VASP agreed within 0.05 eV on a centre and 1 point on a share nine times in ten, but another choice of orbitals often changes a share by 10 to 60% of itself, and typically moves a centre by 0.1 eV, or by 0.3 for an early metal's d and 0.7 for a metal's p."}, "notes": ["Our DFT code projects the states on free atoms' orbitals, made orthogonal by Löwdin's method, and our own script averages over energy, so counts and shares are approximate.", "A shell's centre is the mean energy of the middle 80% of its filled states, over all its element's atoms, and its marks are the means around their 10% and 90% points. Its count includes its share of the bonds, so a formally empty shell has one too.", "Energies are from the Fermi level, and states are counted down to −12 eV, or −17 for Bi 6s, Bi 6p, As 4s and As 4p. A shell may have gaps between its marks, so its centre is a mean and needn't be a level. Weight in a distant band can pull a mark far out, and the centre too.", "Densities of states are of both spins, and are converged to about 5%, except beside narrow peaks and in dips. Those at the Fermi level are averaged over about 0.1 eV, so beside a steep edge they take in its tail.", "The rest of the states lies in shells that aren't named, such as most elements' outer s, or in no orbital, as between the atoms. Most metals' empty p shells aren't projected on, so their neighbours' counts and shares take in part of that weight.", "The empty d shell of Sr is projected on for the shares, and not for the counts.", "The d shell of Sr is wide enough to take in part of the neighbours' states, so its weight at the Fermi level can be too high.", "These states are calculated without spin–orbit coupling, which would split Bi 6p."], "caution": "The crystal's structure or ground state is in some doubt; see the notes after the results.", "values": {"filled_shells": {"Ag 4d": {"electrons_per_atom": 9.9, "centre_eV": -5.56, "lower_mark_eV": -6.0, "upper_mark_eV": -4.7}, "Bi 6s": {"electrons_per_atom": 1.8, "centre_eV": -11.58, "lower_mark_eV": -11.9, "upper_mark_eV": -8.2}, "Bi 6p": {"electrons_per_atom": 4.6, "centre_eV": -2.68, "lower_mark_eV": -5.6, "upper_mark_eV": -1.3}, "As 4s": {"electrons_per_atom": 1.8, "centre_eV": -11.25, "lower_mark_eV": -11.4, "upper_mark_eV": -8.5}, "As 4p": {"electrons_per_atom": 4.6, "centre_eV": -2.86, "lower_mark_eV": -5.6, "upper_mark_eV": -1.5}}, "states_at_the_fermi_level_per_eV_per_atom": 0.017, "mean_states_per_eV_per_atom_in_ranges_from_the_fermi_level": {"−1.5 to 0 eV": 0.14, "−0.3 to 0 eV": 0.018, "0 to 0.3 eV": 0.033, "0 to 1.5 eV": 0.43}, "shares_at_the_fermi_level_percent": {"Bi 6p": 34, "As 4p": 15, "Sr 4d": 9, "As 4s": 8, "Ag 4d": 8, "the rest": 25}, "states_at_the_fermi_level_per_eV_per_atom_of_its_element": {"Sr 4d": 0.005, "Ag 4d": 0.004, "Bi 6s": 0.0, "Bi 6p": 0.035, "As 4s": 0.008, "As 4p": 0.016}}, "structure": {"cell": {"a": 4.716, "c": 8.439}, "sites": [["Sr", "2g", 0, 0, 0.238], ["Ag", "1c", "1/3", "2/3", 0], ["Ag", "1f", "2/3", "1/3", 0.5], ["Bi", "1d", "1/3", "2/3", 0.5], ["As", "1e", "2/3", "1/3", 0]], "relaxed_in": "r²SCAN+rVV10", "starting_structure": "a calculated one from the Open Quantum Materials Database"}, "ground_state": {"method": "r²SCAN+rVV10", "program": "our DFT code", "energy_above_hull_meV_per_atom": 36, "magnetic_order": "none"}, "notes_on_the_results": {"notes": ["Within 1.5 eV of the Fermi level the density of states, per eV and atom and averaged over about 0.1 eV, is highest (1.01) at the lower end of that range. Within 1.5 eV of the Fermi level it is lowest (0.010) at −0.05 eV.", "The remaining notes are on the crystal's structure and ground state.", "The ground state's bands, in r²SCAN+rVV10, touch or overlap only slightly, and that functional can close a real gap."]}, "run_times": {"this_property": ["Our DFT code, r²SCAN+rVV10 single point with density of states, 2 runs (6 atoms, 405 k-points, 2,048-point k-mesh for the density of states): 18 to 19 s each on 16 vCPUs.", "Of these, the runs added for the analysis of the shells (methods run: r²SCAN+rVV10) used 5.1 vCPU-minutes.", "Of these, the runs added for the analysis of the Fermi level (methods run: r²SCAN+rVV10) used 4.8 vCPU-minutes.", "A calculation may also rest on runs that weren't added for it."]}}